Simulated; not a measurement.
{"formula": "TlAcNb2O7", "space_group": "P4/mmm", "property": "effective masses", "method": {"name": "r²SCAN without spin–orbit coupling or phonons, as the bare bands' conductivity masses, averaged over each edge's carriers at 300 K", "program": "The DFT code and BoltzTraP2 26.3.1", "known_error": "In our tests against HSE06 with spin–orbit coupling, r²SCAN's mean masses were 8% off for the electrons of 12 semiconductors and 13% off for the holes of nine, which were mostly too light."}, "notes": ["A carrier's mass is the harmonic mean over directions.", "The distance to the next band is the least at one k-point, among the states within 0.1 eV of the edge.", "Spin–orbit coupling on its heavy atoms can change the masses markedly.", "Values are capped at 50 mₑ. A heavier mass is only rough, and the interpolation's noise can make it far too light.", "The remaining notes are on the crystal's structure and ground state.", "The gap in r²SCAN is typically 20 to 30% too narrow, by our tests.", "With spin–orbit coupling a gap in r²SCAN is usually too narrow, so it needn't be nearer the real one than the gap without."], "values": {"electron_mass_mₑ": 0.58, "electron_masses_by_direction_mₑ": {"in the ab plane": 0.38, "along c": "over 50"}, "electron_density_of_states_mass_mₑ": 1.6, "effective_density_of_conduction_states_at_300_K_per_cm3": 5.2e+19, "conduction_bottom_at": "Z", "distance_to_the_next_conduction_band_eV": 0.02, "hole_mass_mₑ": 2.1, "hole_masses_by_direction_mₑ": {"in the ab plane": 1.4, "along c": "over 50"}, "hole_density_of_states_mass_mₑ": 4.9, "effective_density_of_valence_states_at_300_K_per_cm3": 2.7e+20, "valence_top_at": "A", "distance_to_the_next_valence_band_eV": 0.0}, "structure": {"cell": {"a": 3.895, "c": 11.245}, "sites": [["Tl", "1a", 0, 0, 0], ["Ac", "1b", 0, 0, 0.5], ["Nb", "2h", 0.5, 0.5, 0.2891], ["O", "1d", 0.5, 0.5, 0.5], ["O", "2h", 0.5, 0.5, 0.1316], ["O", "4i", 0, 0.5, 0.3268]], "relaxed_in": "r²SCAN", "starting_structure": "a calculated one from the Alexandria database"}, "ground_state": {"method": "r²SCAN", "program": "dft", "energy_above_hull_meV_per_atom": 25, "magnetic_order": "none"}, "notes_on_the_results": {"notes": ["Electrons, whose edge lies at Z: 0.38 mₑ in the ab plane and over 42000 along c, with a harmonic mean of 0.58. Their density-of-states mass, with all bands and valleys, is 1.62 mₑ. At the edge's own wavevector, the next band lies 0.02 eV higher. Among the states within 0.1 eV of the edge, that vertical distance is no smaller.", "Holes, whose edge lies at A: 1.43 mₑ in the ab plane and 520 along c, with a harmonic mean of 2.15. Their density-of-states mass, with all bands and valleys, is 4.92 mₑ. Two bands meet at the edge, to within 5 meV."]}, "run_times": {"this_property": ["r²SCAN single point with band energies, 2 runs (11 atoms, 50 k-points): 9 s (bands at 2 k-points) and 15 s (bands at 45 k-points) on 4 vCPUs (Intel Xeon).", "r²SCAN single point with band energies, 5 runs (11 atoms, 50 k-points): from 9 s (bands at 177 k-points) to 25 s (bands at 196 k-points) on 16 vCPUs (Intel Xeon), summing to 84 s.", "BoltzTraP2, band interpolation and Boltzmann transport (11 atoms, 5 bands, 522 irreducible k-points): 21 s on 4 vCPUs (AMD EPYC).", "Together these used 25 vCPU-minutes."]}}